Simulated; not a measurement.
{"formula": "MnTiO3", "space_group": "R-3", "property": "the electronic and static permittivities, Born charges and optical vibrations at Γ", "method": {"name": "the dielectric response, starting from the crystal as relaxed in r²SCANh", "program": "our DFT code", "run_in": "r²SCAN, with HSE06's ε∞", "as_run": ["A magnet's response isn't set up here in r²SCANh, so the crystal was relaxed again in r²SCAN. Its cell is then the same size, and its gap on the k-mesh is 1.92 eV."], "in_general": "Perturbation theory gives the electronic permittivity and, except in most magnets, the Born charges. Where it can't take the ground state's functional, another stands in. Harmonic vibrations give the ions' part. Against measurements, r²SCAN's electronic permittivity was typically 5% off (HSE06's 2%), at worst 31% high or 66% low, and the top frequency 3%. Across 120 crystals, r²SCAN's static permittivity was typically 4% off below 20, and 21% above. Our DFT code gives the electrons' response and force constants. A repeat uses VASP. Our own scripts take slopes where runs give only forces or Berry phases, impose symmetry and sum rules, find the modes, and apply Gonze and Lee's formulas.", "caveats": ["Our DFT code calculated the vibrations at Γ and the Born charges in r²SCAN, from the forces and the Berry phases with atoms moved, for the relaxed crystal, in its magnetic order. Perturbation theory here doesn't take that functional with spin, so the electronic permittivity is HSE06's, on the same structure. In our tests HSE06's electronic permittivity was 5% below the measured one in MnO, and 7 to 25% below PBEsol+U's in four oxides."]}, "notes": ["Our DFT code calculated the vibrations at Γ and the Born charges in r²SCAN, from the forces and the Berry phases with atoms moved, for the relaxed crystal, in its magnetic order. Perturbation theory here doesn't take that functional with spin, so the electronic permittivity is HSE06's, on the same structure. In our tests HSE06's electronic permittivity was 5% below the measured one in MnO, and 7 to 25% below PBEsol+U's in four oxides."], "values": {"electronic_permittivity": "5.16 (in HSE06, on the structure from r²SCAN)", "static_permittivity": 22.1, "refractive_index": "2.271 (in HSE06, on the structure from r²SCAN)", "birefringence": "0.174 (in HSE06, on the structure from r²SCAN)", "lowest_optical_vibration_at_Γ_in_cm⁻¹": "163 (in r²SCAN)", "highest_vibration_at_Γ_without_the_longitudinal_shift_in_cm⁻¹": "667 (in r²SCAN)", "highest_vibration_at_Γ_with_the_longitudinal_shift_in_cm⁻¹": 770}, "structure": {"cell": {"a": 5.114, "c": 14.231}, "sites": [["Mn", "6c", 0, 0, 0.1413], ["Ti", "6c", 0, 0, 0.3529], ["O", "18f", 0.0144, 0.3768, 0.9226]], "relaxed_in": "r²SCANh", "starting_structure": "a measured one from the Crystallography Open Database"}, "notes_on_the_results": {"notes": ["A magnet's response isn't set up here in r²SCANh, so the crystal was relaxed again in r²SCAN. Its cell is then the same size, and its gap on the k-mesh is 1.92 eV.", "Electronic permittivity ε∞, with the ions held: 5.42 in the plane of a and b and 4.64 along c, with a mean of 5.16. Well below the gap and above the vibrations, the mean gives a refractive index of 2.271, and the birefringence is 0.174, with the lower index for a field along c.", "Born charges in e, as means over directions: Mn +2.62, Ti +5.07 (principal values +3.64, +5.79 and +5.79), O −2.57 (principal values −3.81, −2.50 and −1.39).", "Static permittivity, with the ions free and the cell held: 24.8 in the plane of a and b and 16.7 along c, with a mean of 22.1. Of the 16.9 that the ions add to the mean, 7.10 comes from the vibration at 283 cm⁻¹ (kinetic energy 72% O and 23% Ti), 2.92 from that at 222 cm⁻¹ (54% Mn and 43% O) and 2.24 from that at 405 cm⁻¹ (92% O). The lowest vibration that adds 0.1 or more is at 210 cm⁻¹ (58% Mn, 25% Ti and 17% O), and adds 1.63. The polar vibrations' mean frequency, weighted by what each adds and taken over inverse squares, is 283 cm⁻¹.", "Optical vibrations at Γ, without the longitudinal shift, run from 163 to 667 cm⁻¹, and number 27. The lowest one's kinetic energy is 89% Mn, and the highest one's 95% O. With the field that a long polar wave brings, the highest frequency in any direction is 770 cm⁻¹, and that vibration's kinetic energy is 68% O and 29% Ti.", "For comparison, the crystal was relaxed again and calculated wholly in PBEsol, with a U of 3.9 eV on Mn. Its volume there is 0.9% larger. That gives a mean electronic permittivity of 5.94 and a static one of 23.1, with the lowest vibration at 160 cm⁻¹."]}, "run_times": {"this_calculation": ["Our DFT code, r²SCAN single point (10 atoms, 98 k-points, spin-polarised): 14 s on 4 vCPUs (Intel Xeon).", "Our DFT code, r²SCAN single point (10 atoms, 432 k-points, spin-polarised): 21 s on 16 vCPUs (AMD EPYC).", "Our DFT code, r²SCAN relaxation (10 atoms, 98 k-points, spin-polarised, 5 steps): 21 s on 16 vCPUs (Intel Xeon).", "Our DFT code, r²SCAN single point with band energies, 3 runs (10 atoms, 432 k-points, spin-polarised): from 16 s (bands at 30 k-points) to 26 s (bands at 92 k-points) on 16 vCPUs, summing to 62 s.", "Our DFT code, r²SCAN finite-difference Γ-point phonons with their ground state (10 atoms, 162 k-points, spin-polarised): 4.4 min on 16 vCPUs (Intel Xeon).", "Our DFT code, r²SCAN single point with Berry-phase polarisation (10 atoms, 6×6×6 k-mesh, spin-polarised): 61 s on 4 vCPUs (Intel Xeon).", "Our DFT code, r²SCAN single point with Berry-phase polarisation, 10 runs (10 atoms, 6×6×6 k-mesh, spin-polarised): 29 to 54 s each on 16 vCPUs, summing to 6.5 min.", "Our DFT code, HSE06 single point (10 atoms, 50 k-points, spin-polarised): 58 s on 16 vCPUs (Intel Xeon).", "Our DFT code, HSE06 DFPT permittivity and Born charges with their ground state (10 atoms, 50 k-points, spin-polarised): 6.0 min on 16 vCPUs (Intel Xeon).", "Our DFT code, PBEsol+U single point, 2 runs (10 atoms, spin-polarised): 17 s (98 k-points) and 50 s (432 k-points) on 4 vCPUs (Intel Xeon).", "Our DFT code, PBEsol+U relaxation (10 atoms, 98 k-points, spin-polarised, 6 steps): 45 s on 4 vCPUs (Intel Xeon).", "Our DFT code, PBEsol+U single point with band energies (10 atoms, 432 k-points, bands at 92 k-points, spin-polarised): 23 s on 16 vCPUs (Intel Xeon).", "Our DFT code, PBEsol+U single point with band energies, 2 runs (10 atoms, 432 k-points, spin-polarised): 51 s (bands at 37 k-points) and 61 s (bands at 52 k-points) on 4 vCPUs (Intel Xeon).", "Our DFT code, PBEsol+U DFPT Γ-point phonons, permittivity and Born charges with their ground state (10 atoms, 162 k-points, spin-polarised): 4.9 min on 16 vCPUs (Intel Xeon).", "Together these used 7.0 vCPU-hours."]}}